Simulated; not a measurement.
{"formula": "Sc2HfRh9", "space_group": "P4/mmm", "property": "relaxed structure and formation energy", "method": {"name": "r²SCAN", "program": "dft", "known_error": "On alloys and other crystals with few anions or none in our tests, it missed measured formation enthalpies by 0.05 eV per atom and volumes by 1.5% on average. Its competing phases and elements may have used any of our builds. Put on one zero, their energies agreed within 0.13 meV per atom in nine of ten, but about one magnetic run in fifty ended in another state."}, "notes": ["A learned potential took the relaxation's first steps, and DFT finished it. No distortion of lower symmetry was looked for, except any that an order of spins or orbitals brings, so the crystal may be unstable against one.", "The values with spin–orbit coupling rest on a further run, with no atom moved. All the others leave it out.", "The hull is built from a list of measured and predicted phases of these elements, in the same method. Most of those were relaxed by a learned potential and then loosely by DFT, which in a few left the potential's cell as it was.", "In our tests the cohesive energies of 22 transition metals missed by 0.4 eV per atom on average, and a compound carries its elements' errors in proportion.", "The states at the Fermi level are averaged over about 0.1 eV.", "A label such as Rh1 counts that element's sites, in the structure's order.", "The formation energy is relative to hcp Sc (ferromagnetic in r²SCAN, unlike the real metal; the moments lower that metal by about 40 meV per Sc atom), hcp Hf and fcc Rh.", "Our list of phases has no other structure of this formula, so none was compared."], "values": {"formation_energy_eV_per_atom": -0.689, "energy_above_hull_meV_per_atom": 0, "cohesive_energy_eV_per_atom": 5.97, "band_gap_eV": 0.0, "states_at_fermi_level_per_eV_per_atom": 0.92, "unenhanced_sommerfeld_coefficient_mJ_per_K2_per_mol_of_atoms": 2.17, "density_g_per_cm3": 11.12, "volume_Å3_per_atom": 14.87, "magnetic_order": "none", "formation_energy_with_spin_orbit_eV_per_atom": -0.686, "band_gap_with_spin_orbit_eV": 0.0, "states_at_fermi_level_with_spin_orbit_per_eV_per_atom": 0.94, "dimensions_of_bonding": 3, "is_polar": false, "nearest_neighbours_Å": {"Rh–Rh": 2.75, "Hf–Rh": 2.76, "Sc–Rh": 2.76}, "neighbours": {"Sc": "12 Rh at 2.76 Å [cuboctahedron]", "Hf": "12 Rh at 2.76 Å [cuboctahedron]", "Rh1": "8 Rh at 2.76 Å and 4 Hf at 2.76 Å [cuboctahedron]", "Rh2": "8 Rh (4 at 2.75 and 4 at 2.76 Å) and 4 Sc at 2.76 Å [cuboctahedron]", "Rh3": "8 Rh (4 at 2.75 and 4 at 2.76 Å) and 4 Sc at 2.76 Å [cuboctahedron]", "Rh4": "2 Hf at 2.76 Å, 8 Rh at 2.76 Å and 2 Sc at 2.76 Å [cuboctahedron]"}, "shortest_distances_of_other_pairs_Å": {"Sc–Sc": 3.89, "Sc–Hf": 3.9, "Hf–Hf": 3.91}, "lowest_mixture_of_other_formulas": [{"formula": "ScRh3", "space_group": "Pm-3m", "share_of_atoms": 0.556, "formation_energy_eV_per_atom": -0.646, "structure_is_from": "the Materials Project"}, {"formula": "ScHf3Rh12", "space_group": "P4/mmm", "share_of_atoms": 0.444, "formation_energy_eV_per_atom": -0.743, "structure_is_by_analogy": true}], "energy_above_that_mixture_meV_per_atom": 0}, "structure": {"cell": {"a": 3.906, "c": 11.693}, "sites": [["Sc", "2g", 0, 0, 0.3335], ["Hf", "1a", 0, 0, 0], ["Rh", "1c", 0.5, 0.5, 0], ["Rh", "2e", 0, 0.5, 0.5], ["Rh", "2h", 0.5, 0.5, 0.3339], ["Rh", "4i", 0, 0.5, 0.1667]], "relaxed_in": "r²SCAN", "before_relaxation": {"source": "a guess, made by putting other elements into another crystal's structure, and relaxing or resizing it with learned potentials", "space_group": "P4/mmm", "cell": {"a": 3.907, "c": 11.731}, "sites": [["Sc", "2g", 0, 0, 0.3341], ["Hf", "1a", 0, 0, 0], ["Rh", "1c", 0.5, 0.5, 0], ["Rh", "2e", 0, 0.5, 0.5], ["Rh", "2h", 0.5, 0.5, 0.3332], ["Rh", "4i", 0, 0.5, 0.1671]]}}, "notes_on_the_results": {"notes": ["The relaxed crystal is itself among the listed phases, one built by analogy with a form of Sc₂HfPd₉.", "No lower state came from starting with parallel or opposed spins."]}, "run_times": {"relaxation_and_ground_state": ["The learned potential PET-MAD, first guess at the structure, which DFT may not use (12 atoms): 9 s on 4 vCPUs (AMD EPYC).", "r²SCAN single point, 20 runs (12 atoms): from 12 s (243 k-points, light settings) to 24 s (243 k-points, spin-polarised, light settings) on 4 vCPUs (AMD EPYC), summing to 6.9 min.", "r²SCAN single point, 3 runs (12 atoms, 243 k-points, spin-polarised, light settings): 14 to 20 s each on 16 vCPUs (AMD EPYC), summing to 50 s.", "r²SCAN relaxation (12 atoms, 196 k-points, 4 steps): 10 s on 16 vCPUs (AMD EPYC).", "r²SCAN single point with band energies (12 atoms, 256 k-points, bands at 126 k-points): 11 s on 16 vCPUs (AMD EPYC).", "r²SCAN single point with density of states (12 atoms, 128 k-points, 1,024-point k-mesh for the density of states): 28 s on 4 vCPUs (AMD EPYC).", "r²SCAN+SOC single point with density of states (12 atoms, 128 k-points, 1,024-point k-mesh for the density of states): 27 s on 16 vCPUs (AMD EPYC).", "Together these used 56 vCPU-minutes."]}}